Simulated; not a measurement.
{"formula": "MgSn2O5", "space_group": "Cmcm", "property": "point defect", "of": {"defect": "O vacancy", "site": ["O", "8f", 0, 0.0516, 0.1151]}, "method": {"name": "r²SCAN supercell at one k-point, searched from several starting structures in PBEsol, corrected for its size, and set against HSE06's band edges", "program": "VASP 6.6.1, with our DFT code for the band edges and the permittivity, and pydefect 0.10.1 for the correction", "known_error": "Seven anion vacancies' levels were 0.6 eV from measured ones on average; formation energies were 0.5 eV off for Schottky and Frenkel pairs, nearly all in halides, and a like calculation of neutral oxygen vacancies was 0.8 eV off."}, "notes": ["The remaining notes are on the crystal's structure and ground state.", "The gap in r²SCAN is typically 20 to 30% too narrow, by our tests."], "caution": "Some of these results are doubtful; see the notes after them.", "values": {"host_band_gap_eV": 3.6, "stable_charges": [2, 1, 0], "further_charges_may_be_stable": true, "transition_levels": [{"charges": "+2/+1", "above_valence_band_eV": 2.39, "below_conduction_band_eV": 1.21}, {"charges": "+1/0", "above_valence_band_eV": 2.57, "below_conduction_band_eV": 1.04}], "formation_energy_with_fermi_level_at_valence_band_top_eV": {"+2": -3.73, "+1": -1.34, "0": 1.22}, "formation_energy_with_fermi_level_in_mid_gap_eV": -0.13, "growth_for_these_energies": {"favours_the_defect": "most", "chemical_potentials_from_elements_at_0_K_eV": {"O": -2.8}, "in_equilibrium_with": ["the phases into which the crystal would decompose, in its place", "elemental Sn", "solid SnO₂ from the Materials Project"]}, "opposite_growth": {"chemical_potentials_from_elements_at_0_K_eV": {"O": -1.1}, "in_equilibrium_with": ["the phases into which the crystal would decompose, in its place", "O₂ gas at 1000 K and 1 bar"], "adds_to_formation_energy_eV": 1.7}, "unpaired_electrons": {"+2": 0, "+1": 1, "0": 0}, "capture_of_a_carrier": {"charge_before": 1, "captures": "hole", "zero_phonon_line_eV": 2.39, "relaxation_energy_eV": 1.37, "mean_phonon_energy_meV": 46, "huang_rhys_factor": 30.1, "classical_barrier_to_nonradiative_capture_eV": 0.19, "emission_peak_if_radiative_eV": 1.01, "emission_width_at_300_K_eV": 0.7}}, "structure": {"cell": {"a": 3.941, "b": 10.319, "c": 10.214}, "sites": [["Mg", "4c", 0, 0.1877, 0.25], ["Sn", "8f", 0, 0.1356, 0.5666], ["O", "4c", 0, 0.7745, 0.25], ["O", "8f", 0, 0.0516, 0.1151], ["O", "8f", 0, 0.3059, 0.0642]], "relaxed_in": "r²SCAN", "starting_structure": "a calculated one from the Materials Project"}, "ground_state": {"method": "r²SCAN", "program": "our DFT code", "energy_above_hull_meV_per_atom": 57, "magnetic_order": "none"}, "notes_on_the_results": {"notes": ["Charges from +2 to 0 were calculated, in a supercell of 80 atoms whose images lie 10.2 Å apart. There, at one mean-value k-point, away from Γ, VASP relaxed eight defect structures with PBEsol, and then, with r²SCAN, the best at each charge that the defect held. A relaxation stops, often at its first step in the second functional, once it is predicted to gain under 4 meV more in the first or 8 meV in the second, and that gain is counted. One that runs out of steps may have up to 50 meV left. The size correction (after Kumagai and Oba) uses a static permittivity of 8.1 to 10.8 by axis. Of three sites it is on the one that is lowest at a charge of +2, by 0.49 and 0.53 eV in PBEsol. Its other charges were started only there, and on another site its levels may differ.", "Aligned by the mean electrostatic potential, HSE06's valence-band top lies 0.76 eV below r²SCAN's, and its conduction-band bottom 0.21 eV above r²SCAN's, whose gap is 2.62 eV with the supercell's settings. These values leave out spin–orbit coupling, which hardly changes the ground state's gap. Unless it is said below, a deep level stays put while those edges move, so its depth changes by that edge's shift.", "At a charge of +2, its nearest Mg (at first 1.97 Å away) moves about 0.25 Å outwards, and its 2 nearest Sn (at first 1.99 to 2.05 Å away) move about 0.25 Å outwards. At a charge of +1, with one unpaired electron and 57% of the atoms' spin on one Sn and one O, its nearest Mg (at first 1.97 Å away) moves about 0.2 Å outwards, and its 2 nearest Sn (at first 1.99 to 2.05 Å away) move by up to 0.2 Å outwards. At a charge of 0, its nearest Mg (at first 1.97 Å away) moves about 0.1 Å outwards, and its 2 nearest Sn (at first 1.99 to 2.05 Å away) move by up to 0.1 Å outwards and 0.3 Å inwards.", "These energies put the crystal 57 meV per atom above its competing phases of other formulas, so it is taken as level with them, which narrows the chemical potentials' range or fixes them.", "At a charge of +1 the defect can capture a hole from the valence-band top, which frees 2.39 eV. The atoms then move, by 3.9 amu^½ Å in mass-weighted distance, and give 1.37 eV to phonons, so the emission peaks at 1.01 eV. Of that relaxation, 0.36 eV is the correction for the cell's size, mostly for the ions' polarisation beyond it. The motion and its forces are only those within the cell. By the forces that set off that motion, the phonons' mean energy is 46 meV, and so the Huang–Rhys factor is 30. That makes the band 0.59 eV wide at half its height in the cold, and 0.70 eV at 300 K. The two states' parabolas cross 0.19 eV up, which is the classical barrier to capture without light. Any error in HSE06's gap passes into these energies. Stiff modes rule the phonons' mean energy, so the Huang–Rhys factor is a lower bound. The hole is taken from its band's edge, though by this method it first traps itself in this crystal, by 0.78 eV, which would lower the zero-phonon line by as much. In our tests in GaN, this method's emission peaks were 0.15 to 0.9 eV too low.", "No run was made at a negative charge, since the search stops where PBEsol shows no level of the defect's own for more electrons, so such a state isn't ruled out.", "O₂ is taken as no richer than at 1000 K and 1 bar, and all else is at 0 K. With the Fermi level less than 1.86 eV above the valence-band top its energy is below zero, so it would form until it had pushed the Fermi level back. No growth is in equilibrium with so unstable a crystal. Its own atoms' chemical potentials are on average 0.06 eV higher than those that are used, and one element's may be many times that, which would shift the formation energies, but not the levels.", "The charge +1 is stable by only 0.09 eV, which is within this method's error, so it may not be stable at all. HSE06 often makes so wide a gap too narrow, by a few tenths of an eV or, in the widest, by over 2 eV, so levels may lie further from one edge or both than is given, and one just inside the true gap may be missed. The edges' error also passes into the formation energies of charged states, and of those with a shallow or localised carrier."]}, "run_times": {"this_property": ["Our DFT code, r²SCAN single point (16 atoms, 48 k-points): 13 s on 4 vCPUs (Intel Xeon Platinum 8488C).", "Our DFT code, HSE06 single point with band energies (16 atoms, 81 k-points, bands at 3 k-points): 86 s on 16 vCPUs (AMD EPYC).", "Our DFT code, r²SCAN single point with band energies (16 atoms, 96 k-points, bands at 4 k-points): 8 s on 4 vCPUs (Intel Xeon 6975P-C).", "Our DFT code, r²SCAN DFPT Γ-point phonons, permittivity and Born charges with their ground state (16 atoms, 80 k-points, further k-points of its own for the field's response): 88 s on 4 vCPUs (Intel Xeon 6975P-C).", "pydefect, finite-size charge corrections, 10 runs: 2 to 3 s each on 4 vCPUs, summing to 22 s.", "Its runs, timed or not, include those on the perfect crystal, and any on an element, but not those behind its hull of competing phases."]}}